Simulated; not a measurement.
{"formula": "C2H4NaO6P", "space_group": "P2/c", "property": "refractive index and optical absorption", "method": {"name": "r²SCAN+rVV10 by independent particles, moved to HSE06's gap, without excitons, local fields, phonons or spin–orbit coupling", "program": "dft", "known_error": "In our tests on 54 crystals with direct gaps over 1.2 eV, it missed the refractive index measured below the gap by 3% on average, while Abbe numbers were about a quarter too high, and absorption near the edge was often only half the measured."}, "notes": ["Local fields would lower the index and the absorption most for light polarised perpendicular to its layers. In our tests on four layered semiconductors, that index less the one within the layers was 0.2 to 0.6 too high, so a large birefringence may be half the real one, and a small one many times too small or of the wrong sign.", "The onsets share the error of HSE06's gap. In our tests on 19 crystals other than halides to which it gave over 6 eV, HSE06 missed the measured gap, mostly an edge of absorption, by 0.65 eV on average, and was usually too narrow.", "Coordinates of k are in the reciprocal axes of the conventional cell.", "The remaining notes are on the crystal's structure and ground state.", "The gap in r²SCAN+rVV10 is typically 20 to 30% too narrow, by our tests."], "values": {"refractive_index_at_long_wavelengths": 1.53, "electronic_permittivity": 2.34, "refractive_index_at_589_nm": 1.54, "refractive_index_at_589_nm_by_polarisation": {"at 8° from c": 1.49, "along b": 1.56, "nearly perpendicular to the bc plane": 1.57}, "birefringence_at_long_wavelengths": 0.071, "birefringence_at_589_nm": 0.074, "abbe_number": 75, "onset_of_direct_absorption_at_1_per_μm_eV": 7.09, "onset_above_band_gap_eV": 0.13, "onset_of_direct_absorption_at_10_per_μm_eV": 7.6, "direct_absorption_at_589_nm_per_μm": 0, "efficiency_of_an_ideal_solar_cell_0.5_μm_thick_by_direct_absorption_percent": 0.0}, "structure": {"cell": {"a": 9.744, "b": 5.246, "c": 14.441, "beta": 130.31}, "sites": [["Na", "2a", 0, 0, 0], ["Na", "2f", 0.5, 0.3064, 0.25], ["H", "4g", 0.1062, 0.4783, 0.4555], ["H", "4g", 0.2436, 0.0966, 0.747], ["H", "4g", 0.2545, 0.3071, 0.8478], ["H", "4g", 0.4366, 0.2036, 0.4293], ["C", "4g", 0.1464, 0.4753, 0.68], ["C", "4g", 0.2746, 0.2916, 0.7815], ["P", "4g", 0.3817, 0.1853, 0.5558], ["O", "4g", 0.0187, 0.3844, 0.8927], ["O", "4g", 0.1896, 0.3168, 0.1677], ["O", "4g", 0.222, 0.2675, 0.5427], ["O", "4g", 0.348, 0.2687, 0.4388], ["O", "4g", 0.4343, 0.0906, 0.0866], ["O", "4g", 0.4537, 0.3571, 0.8347]], "relaxed_in": "r²SCAN+rVV10", "starting_structure": "a measured one from the Crystallography Open Database"}, "ground_state": {"method": "r²SCAN+rVV10", "program": "dft", "energy_above_hull_meV_per_atom": 97, "magnetic_order": "none"}, "notes_on_the_results": {"notes": ["Every transition is moved up by 1.35 eV, which makes the least direct gap 7.04 eV, as in HSE06. The band gap in HSE06 is 6.96 eV, and without phonons nothing is absorbed between the two.", "The transition across r²SCAN+rVV10's least direct gap, at a point near k = (0.32, 0.5, −0.16), is weak: its Kane energy 2|p|²/m is 0.02 eV, as a mean over polarisations. That is summed over the 2 transitions within about 0.03 eV of the lowest. The first transition at that point whose mean Kane energy is 1 eV or more lies 1.25 eV higher.", "Some polarisation reaches 1 per μm at 7.05 eV, and at 7.19 eV all of them do, a spread of 0.14 eV. The first polarisation lies along b and the last at 51° from a, 90° apart.", "Up to 14 eV, the mean ε₂, smoothed by 0.1 eV, has peaks of 0.36 at 7.7 eV, 1.9 at 8.5 eV, 2.2 at 11.8 eV and 2.2 at 12.7 eV."]}, "run_times": {"this_property": ["HSE06 single point with band energies (56 atoms, 12 k-points, bands at 8 k-points): 35 s on 16 vCPUs (AMD EPYC).", "r²SCAN+rVV10 single point with independent-particle optics (56 atoms, 36 k-points, 18-point k-mesh for the optics, 268 bands, k·p interpolation between the k-points): 39 s on 16 vCPUs (AMD EPYC).", "r²SCAN+rVV10 single point with independent-particle optics (56 atoms, 36 k-points, 1 k-point for the optics, 98 empty bands): 32 s on 16 vCPUs (AMD EPYC).", "Together these used 28 vCPU-minutes."]}}